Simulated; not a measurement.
{"formula": "CmCl3", "space_group": "P6_3/m", "property": "relaxed structure and formation energy", "method": {"name": "r²SCAN", "program": "dft", "known_error": "On compounds of Pa to Cm in our tests, with or without rVV10, it missed over 50 measured formation enthalpies by 0.07 to 0.08 eV per atom and 147 volumes by 2.2% on average."}, "notes": ["DFT took every step of the relaxation. No distortion of lower symmetry was looked for, except any that an order of spins or orbitals brings, so the crystal may be unstable against one.", "The values with spin–orbit coupling rest on a further run, with no atom moved and the spins started along c. All the others leave it out. With Pa to Cm we haven't tested the coupling's effect on the formation energy against measurement, and it can differ much between functionals and between programs.", "The hull is built from a list of measured and predicted phases of these elements, in the same method. Most of those were relaxed by a learned potential and then loosely by DFT, which in a few left the potential's cell as it was.", "In our tests the cohesive energies of Th to Cm missed by up to 1 eV per atom.", "The density takes Cm's mass number as 247.", "Nearly all the compounds of Cm from which the hull is built are copies of like elements' compounds, so a missing competing phase is likelier than usual.", "Curium has no stable isotope, so this crystal is radioactive.", "Its gap is called direct or indirect in the zone of the magnetic cell, which is twice as large as the crystal's primitive cell and folds its bands.", "The gap of a halide in r²SCAN is typically 25 to 35% too narrow, by our tests.", "With spin–orbit coupling a gap in r²SCAN is usually too narrow, so it needn't be nearer the real one than the gap without.", "r²SCAN can choose the wrong magnetic order, or give one to a crystal that really has none."], "structure": {"cell": {"a": 7.446, "c": 4.196}, "sites": [["Cm", "2c", "1/3", "2/3", 0.25], ["Cl", "6h", 0.3902, 0.0869, 0.25]], "relaxed_in": "r²SCAN", "before_relaxation": {"source": "a measured one from the Crystallography Open Database", "space_group": "P6_3/m", "cell": {"a": 7.374, "c": 4.185}, "sites": [["Cm", "2c", "1/3", "2/3", 0.25], ["Cl", "6h", 0.3882, 0.0864, 0.25]]}}, "values": {"formation_energy_eV_per_atom": -2.553, "energy_above_hull_meV_per_atom": 0, "cohesive_energy_eV_per_atom": 4.47, "band_gap_eV": 3.85, "gap_is_direct": false, "least_direct_gap_eV": 3.9, "density_g_per_cm3": 5.83, "volume_Å3_per_atom": 25.18, "magnetic_order": "antiferromagnetic", "kind_of_order_is_decided_in_this_method": true, "net_moment_μB_per_formula_unit": 0.0, "formation_energy_with_spin_orbit_eV_per_atom": -2.529, "band_gap_with_spin_orbit_eV": 3.54, "dimensions_of_bonding": 3, "is_polar": false, "nearest_neighbours_Å": {"Cm–Cl": 2.87}, "neighbours": {"Cm": "9 Cl (6 at 2.87 and 3 at 2.94 Å) [CmCl₉ tricapped trigonal prism]", "Cl": "3 Cm (2 at 2.87 and 1 at 2.94 Å)"}, "lowest_mixture_of_other_formulas": [{"formula": "Cm2Cl5", "space_group": "C2/c", "share_of_atoms": 0.583, "formation_energy_eV_per_atom": -2.396, "structure_is_by_analogy": true}, {"formula": "CmCl4", "space_group": "P-1", "share_of_atoms": 0.417, "formation_energy_eV_per_atom": -2.023, "structure_is_by_analogy": true}], "energy_above_that_mixture_meV_per_atom": -313}, "measured": ["Measured at an unlisted temperature: a = 7.374 Å and c = 4.185 Å (Peterson and Burns, Journal of Inorganic and Nuclear Chemistry 35, 1525, 1973; COD 4031518). The relaxed volume is 2.2% larger. In the measured cell, the relaxed fractional coordinates put every atom within 0.02 Å of its measured place."], "notes_on_the_results": {"notes": ["Through its 9 Cl, Cm shares faces with 2 Cm, and edges with 6 Cm.", "The formation energy is relative to antiferromagnetic distorted double hcp Cm and Cl₂ molecules.", "Another structure of this formula, one built by analogy with a form of TbCl₃, in space group Cmcm, lies 14 meV per atom above the crystal.", "The relaxed crystal is itself among the listed phases, and the Materials Project or the COD lists a sample in its space group."]}, "run_times": {"relaxation_and_ground_state": ["r²SCAN single point, 7 runs (spin-polarised): from 7 s (8 atoms, 54 k-points, light settings) to 16 s (8 atoms, 54 k-points) on 4 vCPUs (AMD EPYC), summing to 81 s.", "r²SCAN single point, 4 runs (16 atoms, spin-polarised): from 8 s (48 k-points, light settings) to 15 s (5×5×5 k-mesh) on 16 vCPUs (AMD EPYC), summing to 47 s.", "r²SCAN relaxation (8 atoms, 54 k-points, spin-polarised, 6 steps): 50 s on 4 vCPUs (AMD EPYC).", "r²SCAN single point with band energies, 3 runs (16 atoms, 5×5×5 k-mesh, spin-polarised): from 16 s (bands at 21 k-points) to 26 s (bands at 45 k-points) on 16 vCPUs (AMD EPYC), summing to 66 s.", "r²SCAN single point with band energies (16 atoms, 3×3×3 k-mesh, bands at 9 k-points, spin-polarised): 30 s on 4 vCPUs (AMD EPYC).", "r²SCAN+SOC single point with band energies, 2 runs (16 atoms, 3×3×3 k-mesh): 98 s (bands at 9 k-points) and 8.8 min (with a search for the band edges over many further k-points) on 16 vCPUs (AMD EPYC).", "Together these used 3.5 vCPU-hours."]}}